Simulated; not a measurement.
{"step": "Si2Cl6* → SiCl2SiCl3* + Cl*", "covered_by": "Si*, 12 in the cell, or 8.8 a nm²", "face": "C54-TiSi₂(111)", "about": "Part of a network of reactions for the thermal atomic layer deposition of TiSi2 on itself. The slab was cut from the crystal at rev-vdW-DF2's lattice (a = 4.805, b = 8.267, c = 8.541 Å), and is 6.9 Å thick, with its lowest 42% of atoms held and Si outermost. In rev-vdW-DF2 it had the lowest surface energy of 26 endings of 9 low-index faces that aren't polar, each in its smallest cell, at chemical potentials midway between those of the film's equilibria with its two neighbouring solids. In rev-vdW-DF2's tests of this slab with Cl, CO and an adatom, a finer k-mesh than the energies' moved an energy of adsorption by up to 0.01 eV (1.1%), a wider cell (where the site was the same) by 0.006 eV (0.5%), and more held layers by 0.04 eV (3.5%), where the percentages are of those energies' mean size. The film is taken to be this form of the crystal, though it may grow in another, or be amorphous.", "method": "Plane-wave PAW DFT in our DFT code. rev-vdW-DF2 made the structures and vibrations, from starts that learned potentials proposed, and r²SCAN+rVV10, optB88-vdW and RPBE are single points on those structures. optB88-vdW is close kin to rev-vdW-DF2, so their agreement shows little. RPBE has no dispersion, so it binds large fragments too weakly, to the slab and to each other. A star marks what is adsorbed. Energies are electronic, with no zero-point energy unless they say so. PET-MAD ran with D3 dispersion. The slab is Ti24Si48, with its lowest 30 atoms held, in a cell of 1.36 nm² by 27.5 Å, with a dipole correction. Its k-mesh is 2×2 shifted for structures and 3×3 for energies, which are extrapolated from a Gaussian smearing of 0.2 eV. Each energy had a search for lower electronic states. rev-vdW-DF2's also tested for a magnet, and the other methods have spin only where it found one. In a bond or a structure the slab's atoms are marked (s) and the layer's (l), and z is from the slab's highest atom under the layer alone. Atoms count as bonded within 1.22 times the sum of their covalent radii plus 0.1 Å, and hollows of different stacking aren't told apart. Wavenumbers are with the slab held still, so by the reduced mass the stretch of a bond to one of its atoms is too low, by up to about half where that atom is much the lighter. The layer is held still too, so the stretch of a heavy atom's bond to one of its light atoms can be several times too low. The layer serves as the surface. Its atoms stay near their places in the lowest arrangement found in which all touch the slab, and none of the slab's moves by over about 1.8 Å. Each energy is taken against that layer alone. Whatever the equation names is added to the whole layer. Whether such a layer would form, or last at a process's temperature, isn't tested here. Each reactant and product is at its lowest found, in a cell of its own with the whole layer. But Si2Cl6* was sought by landing the free molecule, so a lower form may lie behind a barrier. A path may pass through such a form, and the values still count from the given one.", "the_layer_alone_in_rev-vdW-DF2": {"copies_by_their_bonds": {"Si to 4 Si and 2 Ti": 6, "Si to 2 Si and 1 Ti": 6}, "contacts_of_bonding_length_between_copies": {"Si–Si": 12}, "it_rebuilds_the_face": "It moves atoms of the slab by up to about 1.2 Å."}, "search": "The learned potential PET-MAD began 18 scans and 40 guesses with the bonds half made, and refined the lowest. DFT tried 3 of its lowest paths, and a lower one may exist. Moves between sites are taken to be faster than the step.", "known_errors": ["Against 15 barriers of small molecules on Ru, Rh, Ir and NiAl, derived from measurements (three are those of functionals that match molecular beams, one of them RPBE), the mean absolute error was 0.41 eV (46% of the mean size) in rev-vdW-DF2, 0.50 (55%) in r²SCAN+rVV10, 0.35 (39%) in optB88-vdW and 0.16 (18%) in RPBE. On average rev-vdW-DF2 put the 7 from the gas 0.56 eV (77%) too low, the 5 splittings on the surface 0.29 eV (31%) too low and the 3 recombinations 0.28 eV (22%) too high. In rev-vdW-DF2, 29 differences between them of over 0.2 eV (0.87 on average) were 58% off, and 86% had the right sign. So rev-vdW-DF2 missed our pass mark (0.2 eV and 25%, with differences under 50% off and 85% right in sign). RPBE met it. Trends between faces are barely tested. No measured case had a halogen, a precursor or a large ligand, or was on Mo or a silicide.", "That check is of clean faces. Among spectators only two values were checked, water's binding among O on Ru and CO's barrier to burning among O on Rh (with 0.44 of a layer, against the measured 0.5), and the mean absolute error was 0.18 eV (20% of the mean size) in rev-vdW-DF2, 0.33 (37%) in r²SCAN+rVV10, 0.18 (21%) in optB88-vdW and 0.27 (30%) in RPBE. These are too few for a pass.", "A lower arrangement may exist. A fragment that is no step's reactant has seldom had such a start.", "Of 161 random states and tops on covered faces, a search twice as long from another seed found one lower by over 0.1 eV for 29 (18%), by 1.12 eV at most, and only a higher one for 25. It found one for 1 of the 2 that had none.", "In 14 random cases with no spin in the narrower cells, VASP's r²SCAN+rVV10 gave the saddles' heights over their two ends within 0.008 eV of this program's on average (1.0% of their mean size), and 0.04 eV at worst."], "outcome": "The top is a saddle that was converged on DFT's forces, with a negative curvature along its mode. DFT relaxations from its two sides gave the structures before and after it. Those could stop at 0.05 eV/Å, so either may be a shelf and no true minimum. It's the highest point of a path of several stages, not all of which DFT followed. The reactants are still whole on both sides of this saddle, so it only changes how they're bound. A further search went on from there towards the products, and its top lies 0.04 eV lower in rev-vdW-DF2.", "top_above_the_reactants_eV": {"covered": {"rev-vdW-DF2": 0.45, "r²SCAN+rVV10": 0.55, "optB88-vdW": 0.48, "RPBE": 0.86, "range": "0.41 eV, 70% of their mean size (0.10 eV without RPBE)"}, "clean": {"rev-vdW-DF2": 0.41, "r²SCAN+rVV10": 0.56, "optB88-vdW": 0.47, "RPBE": 0.89}}, "top_above_the_free_molecule_eV": {"covered": {"rev-vdW-DF2": -0.1, "r²SCAN+rVV10": 0.02, "optB88-vdW": -0.23, "RPBE": 1.32, "range": "1.55 eV, 371% of their mean size (0.25 eV without RPBE)", "signs": "differ, but only by RPBE's"}, "clean": {"rev-vdW-DF2": -0.08, "r²SCAN+rVV10": 0.06, "optB88-vdW": -0.18, "RPBE": 1.27}}, "top_above_the_products_eV": {"covered": {"rev-vdW-DF2": 1.09, "r²SCAN+rVV10": 1.27, "optB88-vdW": 1.07, "RPBE": 1.38, "range": "0.31 eV, 26% of their mean size (0.20 eV without RPBE)"}, "clean": {"rev-vdW-DF2": 1.36, "r²SCAN+rVV10": 1.39, "optB88-vdW": 1.31, "RPBE": 1.21}}, "reaction_energy_eV": {"covered": {"rev-vdW-DF2": -0.64, "r²SCAN+rVV10": -0.72, "optB88-vdW": -0.59, "RPBE": -0.51, "range": "0.21 eV, 34% of their mean size (0.13 eV without RPBE)", "signs": "agree"}, "clean": {"rev-vdW-DF2": -0.95, "r²SCAN+rVV10": -0.83, "optB88-vdW": -0.84, "RPBE": -0.32}}, "rise_of_the_top_from_the_clean_face_eV": {"rev-vdW-DF2": -0.02, "r²SCAN+rVV10": -0.04, "optB88-vdW": -0.05, "RPBE": 0.05, "range": "0.10 eV, of values near zero (0.03 eV without RPBE)", "signs": "differ, but only by RPBE's"}, "rates": {"about": "By transition-state theory, at kT/h over the highest in free energy of the top and the two sides, with no tunnelling, diffusion or count of equivalent paths. Where two fragments meet, a constant is per site, and is to be multiplied by both coverages. The adsorbate's atoms vibrate harmonically on a rigid slab, with imaginary modes and those under 50 cm⁻¹ raised to that, which understates the entropy of what is loosely bound. They leave out the layer's own vibrations and the entropy of its arrangements.", "°C": [200, 300, 400], "forward": {"rev-vdW-DF2_zero_point_change_to_the_top_eV": -0.02, "rev-vdW-DF2_prefactor_over_the_top_at_300_°C_per_s": "1.0e+12", "log10_rate_constant_per_s": {"rev-vdW-DF2": [7.4, 8.2, 8.8], "r²SCAN+rVV10": [6.3, 7.3, 8.0], "optB88-vdW": [7.1, 8.0, 8.6], "RPBE": [3.0, 4.6, 5.7], "range": [4.4, 3.6, 3.1], "range_without_RPBE": [1.1, 0.9, 0.8]}}, "backward": {"rev-vdW-DF2_zero_point_change_to_the_top_eV": -0.01, "rev-vdW-DF2_prefactor_over_the_top_at_300_°C_per_s": "6.5e+11", "log10_rate_constant_per_s": {"rev-vdW-DF2": [0.3, 2.3, 3.7], "r²SCAN+rVV10": [-1.7, 0.7, 2.4], "optB88-vdW": [0.5, 2.5, 3.9], "RPBE": [-2.7, -0.2, 1.6], "range": [3.2, 2.7, 2.3], "range_without_RPBE": [2.2, 1.8, 1.5]}}, "from_the_gas": {"about": "Of an ideal gas that is trapped at every collision, and then either leaves or takes this step, on 15 sites a nm².", "collisions_per_site_and_s_at_10_Pa": [4900.0, 4500.0, 4100.0], "log10_chance_per_collision": {"rev-vdW-DF2": [-4.5, -4.5, -4.4], "r²SCAN+rVV10": [-5.7, -5.5, -5.3], "optB88-vdW": [-3.0, -3.3, -3.4], "RPBE": [-19.6, -16.9, -15.0], "range": [16.6, 13.6, 11.6], "range_without_RPBE": [2.7, 2.2, 1.9]}}}, "in_rev-vdW-DF2": {"apart": {"Si2Cl6*": "no bond to the slab", "Cl*": "Cl to 1 Si", "SiCl2SiCl3*": "Si to 1 Si"}, "along_the_path": {"before": {"eV_against_the_top_on_the_structures_mesh": -0.45, "parting_Si2–Cl4_Å": 2.05, "bonded": "no bond to the slab"}, "top": {"eV_against_the_top_on_the_structures_mesh": 0.0, "parting_Si2–Cl4_Å": 2.19, "bonded": "Si to 1 Si"}, "after": {"eV_against_the_top_on_the_structures_mesh": -0.07, "parting_Si2–Cl4_Å": 2.26, "bonded": "Si to 1 Si"}}, "at_the_top": {"bonds_to_the_slab_Å": {"Si2–Si(l)": [2.54]}, "own_bonds_Å": {"Cl1–Si2": 2.1, "Si2–Cl3": 2.19, "Si2–Cl4": 2.19, "Si2–Si5": 2.36, "Si5–Cl6": 2.08, "Si5–Cl7": 2.06, "Si5–Cl8": 2.04}, "bader_charge_e": -0.42, "bader_charges_e": {"Cl1": -0.71, "Si2": 1.86, "Cl3": -0.71, "Cl4": -0.71, "Si5": 2.03, "Cl6": -0.74, "Cl7": -0.73, "Cl8": -0.71}, "work_function_eV": {"the_layer_alone": 5.03, "with_it": 5.75}, "wavenumbers_cm-1": "36i 19 23 28 37 53 80 87 89 110 124 127 177 180 190 220 225 279 366 413 461 525 545 572", "structure_Å": "Cl1 0.00 0.00 5.21; Si2 1.04 0.73 3.54; Cl3 2.02 -1.19 3.18; Cl4 -0.59 2.09 3.01; Si5 2.74 2.11 4.44; Cl6 4.52 1.84 3.41; Cl7 2.23 4.10 4.26; Cl8 3.12 1.70 6.41; Si(l) 1.63 1.01 1.08"}}, "notes": ["Si2Cl6* is taken as it lands from the gas, with no full bond from its Si to the slab. A form with one may be much lower, and may be the one in which it lands on another face.", "In RPBE the reactant lies above the free molecule at this structure, so barriers and rates from that state mean little there."], "run_times": ["a search for a fragment's layers with the learned potential PET-MAD (102 atoms): 2,171 s on 16 vCPUs (AMD EPYC).", "anneals by molecular dynamics, and relaxations with a learned potential, and not DFT (84 atoms): 143 s on one shared H100.", "relaxations with a learned potential, and not DFT (84 atoms): 1 s on one shared H100.", "rev-vdW-DF2 relaxation of a slab in our DFT code, 2 runs (84 atoms): 62 to 68 s each on 16 vCPUs (AMD EPYC).", "rev-vdW-DF2 single point on a slab in our DFT code, with a search for lower electronic states, 4 runs (84 to 92 atoms): 19 to 673 s each on 16 vCPUs (AMD EPYC, Intel Xeon).", "a search for a fragment's poses with the learned potential PET-MAD (92 atoms): 1,093 s on 16 vCPUs (Intel Xeon).", "a search for a step's saddles with the learned potential PET-MAD, 2 runs (92 atoms): 2,606 to 3,408 s each on 16 vCPUs (Intel Xeon).", "rev-vdW-DF2 search for a saddle and its ends in our DFT code, with the learned potential PET-MAD choosing the steps, 2 runs (92 atoms): 818 to 899 s each on 16 vCPUs (Intel Xeon).", "r²SCAN+rVV10 single point on a slab in our DFT code, with a search for lower electronic states, 2 runs (84 to 92 atoms): 117 to 252 s each on 16 vCPUs (AMD EPYC, Intel Xeon).", "optB88-vdW single point on a slab in our DFT code, with a search for lower electronic states, 2 runs (84 to 92 atoms): 48 s each on 16 vCPUs (AMD EPYC).", "RPBE single point on a slab in our DFT code, with a search for lower electronic states, 2 runs (84 to 92 atoms): 36 to 47 s each on 16 vCPUs (AMD EPYC, Intel Xeon).", "rev-vdW-DF2 force constants of an adsorbate by finite differences in our DFT code, 2 runs (92 atoms): 303 to 415 s each on 16 vCPUs (AMD EPYC, Intel Xeon)."]}